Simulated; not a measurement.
{"formula": "AcCuS2", "space_group": "P2_1/c", "property": "relaxed structure and formation energy", "method": {"name": "r²SCAN", "program": "dft", "known_error": "On compounds other than oxides and halides in our tests, it missed measured formation enthalpies by 0.06 eV per atom and volumes by 1.6% on average."}, "notes": ["The values with spin–orbit coupling rest on a further run, with no atom moved. All the others leave it out.", "The hull is built from a list of measured and predicted phases of these elements, in the same method. Most of those were relaxed by a learned potential and then loosely by DFT, which in a few left the potential's cell as it was.", "In our tests the cohesive energies of 22 transition metals missed by 0.4 eV per atom on average, and a compound carries its elements' errors in proportion.", "A label such as S1 counts that element's sites, in the structure's order.", "The formation energy is relative to fcc Cu, fcc Ac and orthorhombic S₈.", "Actinium has no stable isotope, so this crystal is radioactive.", "r²SCAN puts Cu's and Ag's filled d levels too high, so such a compound's gap is typically 0.6 to 1.1 eV too narrow, and can close."], "structure": {"cell": {"a": 6.827, "b": 7.712, "c": 7.304, "beta": 98.22}, "sites": [["Cu", "4e", 0.0745, 0.2177, 0.4723], ["Ac", "4e", 0.3144, 0.551, 0.7073], ["S", "4e", 0.077, 0.6436, 0.3141], ["S", "4e", 0.41, 0.2308, 0.493]], "relaxed_in": "r²SCAN", "before_relaxation": {"source": "a calculated one from the Alexandria database", "space_group": "P2_1/c", "cell": {"a": 6.935, "b": 7.677, "c": 7.382, "beta": 99.17}, "sites": [["Cu", "4e", 0.084, 0.2277, 0.4573], ["Ac", "4e", 0.3127, 0.5514, 0.7071], ["S", "4e", 0.0714, 0.6509, 0.3262], ["S", "4e", 0.4165, 0.2341, 0.4906]]}}, "values": {"formation_energy_eV_per_atom": -1.69, "energy_above_hull_meV_per_atom": 17, "cohesive_energy_eV_per_atom": 5.02, "band_gap_eV": 1.56, "gap_is_direct": true, "least_direct_gap_eV": 1.56, "density_g_per_cm3": 6.19, "volume_Å3_per_atom": 23.79, "magnetic_order": "none", "formation_energy_with_spin_orbit_eV_per_atom": -1.685, "band_gap_with_spin_orbit_eV": 1.56, "least_direct_gap_with_spin_orbit_eV": 1.56, "dimensions_of_bonding": 3, "is_polar": false, "nearest_neighbours_Å": {"Cu–S": 2.26, "Ac–S": 3.01}, "neighbours": {"Cu": "3 S (1 at 2.26, 1 at 2.27 and 1 at 2.28 Å) and 3 Ac (1 at 3.31, 1 at 3.38 and 1 at 3.41 Å) [CuS₃ trigonal plane]", "Ac": "7 S at 3.01 to 3.17 Å and 3 Cu (1 at 3.31, 1 at 3.38 and 1 at 3.41 Å)", "S1": "2 Cu at 2.26 and 2.27 Å (109° apart) and 3 Ac (1 at 3.02, 1 at 3.05 and 1 at 3.17 Å)", "S2": "1 Cu at 2.28 Å and 4 Ac at 3.01 to 3.05 Å"}, "shortest_distances_of_other_pairs_Å": {"Cu–Cu": 3.55}, "lowest_mixture_of_other_formulas": [{"formula": "Ac2CuS4", "space_group": "P2_1/c", "share_of_atoms": 0.875, "formation_energy_eV_per_atom": -1.915, "structure_is_by_analogy": true}, {"formula": "Cu", "share_of_atoms": 0.125}], "energy_above_that_mixture_meV_per_atom": -15}, "notes_on_the_results": {"notes": ["DFT reaches this structure both by itself and after a learned potential has taken the relaxation's first steps. No distortion of lower symmetry was looked for, except any that an order of spins or orbitals brings, so the crystal may be unstable against one.", "Through its 3 S, Cu shares edges with 3 Ac, and corners with 2 Cu (Cu–S–Cu 109°) and 4 Ac. Through its 7 S, Ac shares edges with 3 Cu and 7 Ac, and corners with 4 Cu and 4 Ac.", "The crystal lies 17 meV per atom above another structure of this formula, one from our own calculations in space group Pnma. That structure has a formation energy of −1.707 eV per atom and 22.5 Å³ per atom, and is listed with 16 atoms in its primitive cell. On its own mesh of k-points, that structure's gap is 0.9 eV in r²SCAN (a full calculation, which looks between those k-points, may find it up to 1 eV narrower, or closed).", "No moments survive from a start with parallel spins.", "The band gap is direct, at Γ."]}, "run_times": {"relaxation_and_ground_state": ["The learned potential PET-MAD, first guess at the structure, which DFT may not use (16 atoms): 16 s on 4 vCPUs (AMD EPYC).", "r²SCAN single point, 3 runs (16 atoms): from 25 s (3×3×3 k-mesh) to 91 s (24 k-points, spin-polarised) on 4 vCPUs (Intel Xeon), summing to 3.4 min.", "r²SCAN single point (16 atoms, 108 k-points): 19 s on 16 vCPUs (Intel Xeon).", "r²SCAN relaxation, 3 runs (16 atoms): from 34 s (3×3×3 k-mesh, 4 steps) to 81 s (24 k-points, 8 steps) on 16 vCPUs (Intel Xeon), summing to 2.6 min.", "r²SCAN single point with band energies (16 atoms, 36 k-points, bands at 72 k-points): 32 s on 16 vCPUs (Intel Xeon).", "r²SCAN single point with band energies (16 atoms, 36 k-points, bands at 5 k-points): 42 s on 4 vCPUs (Intel Xeon).", "r²SCAN+SOC single point with band energies (16 atoms, 3×3×3 k-mesh, bands at 12 k-points): 2.0 min on 16 vCPUs (Intel Xeon).", "Together these used 1.7 vCPU-hours."]}}